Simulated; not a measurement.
{"material": "GaSe-type In₂SeTe (Te–In–In–Se from the bottom) on GaSe-type In₂SeTe (Se–In–In–Te from the bottom), parallel", "series": ["One layer on GaSe-type In₂SeTe (Se–In–In–Te from the bottom), parallel, on a common lattice: the upper layer changes", "GaSe-type In₂SeTe (Te–In–In–Se from the bottom) on one layer, parallel, on a common lattice: the lower layer changes", "Bilayers of one compound, of GaSe's type, in which one layer is the mirror image of the other: the compound changes"], "method": "Plane-wave PAW DFT in VASP, with static nuclei and a dipole correction, for a free-standing stack. It's relaxed in r²SCAN+rVV10 at 380 eV and 9×9 k-points, and again in each of rev-vdW-DF2, optB86b-vdW and LDA, on that method's own lattice. The lattice is the lone layer's. HSE06-D3(BJ) gives single points on the r²SCAN+rVV10 structures, at 350 eV and 6×6 k-points. Levels are generalised Kohn–Sham ones, on the mesh and the lines of symmetry, or for HSE06 on its mesh and at the main method's edges and valleys. Spin–orbit coupling is left out unless it's named, and starts with spin were tried in r²SCAN+rVV10. Each layer's type of structure is assumed, and it may never have been made in that form. The whole upper layer is shifted along the cell's long diagonal, and at each shift only its mean place in the plane is held. Each stacking keeps its symmetry, which in the hollows is threefold. Barriers and stresses are read from a Fourier series through those energies and slopes. Real bilayers switch by moving their walls, so the barrier gives no coercive field. The FFT grids are set by hand, so that compared runs share them, and VASP warns wherever one is under its accurate size.", "definitions": "In the eclipsed stacking the facing anions lie over each other, and the hollow ones are a third and two thirds of the cell's long diagonal from it. A stacking's letters are its planes' sites from the bottom, with capitals for the anions and a space between layers. Two layers are parallel if the sites run the same way from the first plane of each to its second. The binding energy is against the layers alone on the same lattice, per area of one interface, and a spacing is between the facing planes of atoms. The potential's step is the electrostatic potential in the vacuum above less that below, and so is positive where the dipole points up. An electron's vacuum level is that much higher below than above. The polarisation is the dipole per area, which is ε₀ times the step. The moved electrons are those that cross the middle of a gap as the layers are put together.", "known_errors": ["Against measurements, r²SCAN+rVV10's mean absolute error, as a share of their mean, is 16% for the steps of BN's and four dichalcogenides' parallel stacks of 2 to 6 layers (chiefly Wang et al., arXiv:2108.07659, and Cao et al., arXiv:2407.20303; 14 values, mostly too low; 18% in changes between like cases, with 13 of 16 the right way; mark met); 2.8% for a BN bilayer's steps up to 1.7 GPa (arXiv:2609.30491; 5 values, mostly too high; 13% in changes between like cases, with 10 of 10 the right way; mark met); 6% for the splittings at K between the layers of WSe₂ (2 values; 36% in changes between like cases, with 1 of 1 the right way; mark met); 7% for bilayers' shear modes (10 values, mostly too low; 29% in changes between like cases, with 4 of 4 the right way; mark met); 6% for their breathing modes (7 values, mostly too low; 48% in changes between like cases, with 5 of 5 the right way; mark met); 51% for a shear wall's width in WS₂ (Weston et al., arXiv:1911.12664, who don't define it; 1 value, too high; mark missed); 0.3% for hexagonal layers' lattice constants, against their bulk crystals' (11 values, mostly too high; 2.2% in changes between like cases, with 53 of 53 the right way; mark met); 1.6% for the distances between layers' middles, against their bulk crystals' (13 values, mostly too high; 3.4% in changes between like cases, with 67 of 67 the right way; mark met). The marks are our own, and were set beforehand.", "Barriers and binding energies weren't checked against measurements. In an early sample of these bilayers, the bridge's energy differs from the RPA's by 6% (40 cases, and 30% at worst) in r²SCAN+rVV10, and by 77% (40 cases, mostly above, and 124% at worst) in HSE06-D3(BJ). Neither the RPA nor HSE06-D3(BJ) has its own spacings, on which that energy depends steeply.", "The LDA has no long-range dispersion. Its binding energies in an early sample of bilayers differ from r²SCAN+rVV10's by 34% (144 cases, mostly below, and 50% at worst).", "In an early sample, Quantum ESPRESSO differs from VASP by 7% (47 cases, mostly below, and at worst −9.9 against +1.9 mV) in the step, and 11% (56 cases, mostly below, and 18% at worst) in the bridge's energy. Each such percentage is the sum of the differences' sizes over the sum of the values'. A later case can differ by more than the sample's worst.", "A Janus layer's own step differs between the codes through Quantum ESPRESSO's potentials, which were made for PBE. In one MoSSe layer its step is 11% under VASP's with PseudoDojo's and 5% over with SG15's, while harder potentials move VASP's by under 2%.", "Band edges and gaps weren't checked against measurements. These methods' gaps, HSE06's included, are usually under a free layer's quasiparticle gap."], "layers_from_the_bottom": [{"layer": "GaSe-type In₂SeTe (Se–In–In–Te from the bottom)", "structure": "of GaSe's type", "r²SCAN+rVV10": {"own_lattice_constant_A": 4.154, "strain_percent": 0.0, "size_of_its_own_step_V": 0.29}}, {"layer": "GaSe-type In₂SeTe (Te–In–In–Se from the bottom)", "structure": "of GaSe's type", "r²SCAN+rVV10": {"own_lattice_constant_A": 4.154, "strain_percent": 0.0, "size_of_its_own_step_V": 0.29}}], "symmetry": "The two hollow stackings are each other's mirror images, with the same energy and opposite dipoles. So only the first is listed, and the bridge and the eclipsed stacking have no vertical dipole.", "lattice_constant_A": {"r²SCAN+rVV10": 4.154, "rev-vdW-DF2": 4.183, "optB86b-vdW": 4.169, "LDA": 4.097}, "binding_energy_in_the_lower_hollow_meV_per_A2": {"r²SCAN+rVV10": 14.64, "LDA": 11.01}, "stackings": {"first hollow": {"sites": "AbbA BccB", "spacing_A": {"r²SCAN+rVV10": 3.429, "rev-vdW-DF2": 3.284, "optB86b-vdW": 3.276, "LDA": 3.136}, "potential's_step_mV": {"r²SCAN+rVV10": -27.7, "rev-vdW-DF2": -37.7, "optB86b-vdW": -37.6, "LDA": -46.0, "HSE06-D3(BJ)": -28.3}, "upward_force_left_on_the_upper_layer_eV_per_A_per_cell": {"HSE06-D3(BJ)": -0.134}, "electrons_moved_up_1e12_per_cm2": {"r²SCAN+rVV10": [0.83]}, "rise_of_the_mean_potential_at_the_atoms_between_the_layers_mV": {"r²SCAN+rVV10": -27.9, "rev-vdW-DF2": -38.0, "rev-vdW-DF2 with spin–orbit coupling": -38.5, "optB86b-vdW": -37.5, "LDA": -47.0, "HSE06": -27.5}, "shear_mode_of_rigid_layers_per_cm": {"r²SCAN+rVV10": 11.5, "optB86b-vdW": 12.4, "LDA": 13.8}, "breathing_mode_of_rigid_layers_per_cm": {"r²SCAN+rVV10": 20.6, "rev-vdW-DF2": 21.1, "optB86b-vdW": 21.3, "LDA": 23.0}, "gap_eV": {"r²SCAN+rVV10": 1.286, "rev-vdW-DF2": 0.746, "rev-vdW-DF2 with spin–orbit coupling": 0.536, "optB86b-vdW": 0.814, "LDA": 0.792, "HSE06": 1.577}, "valence_and_conduction_edges_against_the_vacuum_above_eV": {"r²SCAN+rVV10": [-5.774, -4.488], "rev-vdW-DF2": [-5.699, -4.953], "rev-vdW-DF2 with spin–orbit coupling": [-5.475, -4.939], "optB86b-vdW": [-5.666, -4.851], "LDA": [-5.604, -4.812], "HSE06": [-5.953, -4.375]}, "their_places": {"r²SCAN+rVV10": ["0.19 of the way from Γ to K, with 48% and 52% on the layers from the bottom", "Γ, with 52% and 48% on the layers from the bottom"], "rev-vdW-DF2 with spin–orbit coupling": ["Γ, with 43% and 57% on the layers from the bottom", "Γ, with 51% and 49% on the layers from the bottom"], "HSE06": ["0.19 of the way from Γ to K, with 48% and 52% on the layers from the bottom", "Γ, with 52% and 48% on the layers from the bottom"]}}, "bridge": {"sites": "midway between the hollows", "energy_over_the_first_hollow_meV_per_cell": {"r²SCAN+rVV10": 18.95, "LDA": 25.04, "HSE06-D3(BJ)": 34.76}, "spacing_A": {"r²SCAN+rVV10": 3.574, "LDA": 3.313}, "upward_force_left_on_the_upper_layer_eV_per_A_per_cell": {"HSE06-D3(BJ)": -0.128}}, "eclipsed": {"sites": "AbbA AbbA", "energy_over_the_first_hollow_meV_per_cell": {"r²SCAN+rVV10": 87.72, "LDA": 94.23, "HSE06-D3(BJ)": 161.95}, "spacing_A": {"r²SCAN+rVV10": 4.213, "rev-vdW-DF2": 4.101, "optB86b-vdW": 4.084, "LDA": 4.022}, "upward_force_left_on_the_upper_layer_eV_per_A_per_cell": {"HSE06-D3(BJ)": -0.101}}}, "sliding_between_the_hollows": {"change_in_the_step_from_the_first_to_the_second_mV": {"r²SCAN+rVV10": 55.4, "rev-vdW-DF2": 75.5, "optB86b-vdW": 75.2, "LDA": 91.9, "HSE06-D3(BJ)": 56.5}, "half_the_change_in_polarisation_pC_per_m": {"r²SCAN+rVV10": 0.245, "rev-vdW-DF2": 0.334, "optB86b-vdW": 0.333, "LDA": 0.407, "HSE06-D3(BJ)": 0.25}, "methods_agree_on_that_change's_sign": "yes", "barrier_from_the_lower_hollow_meV_per_cell": {"r²SCAN+rVV10": 18.95, "LDA": 25.04}, "barrier_from_the_lower_hollow_meV_per_A2": {"r²SCAN+rVV10": 1.268, "LDA": 1.723}, "largest_shear_stress_out_of_the_lower_hollow_MPa": {"r²SCAN+rVV10": 266.0, "LDA": 373.0}}, "lone_wall_between_opposite_domains": {"model": "These are worked out from each method's sliding curve and the layer's stiffness, by the continuum Frenkel–Kontorova model of two flat sheets that share the strain, and not from a cell with a wall in it. A shear wall runs along the slip, and a tensile one across it. The width is the slip over its steepest gradient.", "layer's_C11_and_C12_N_per_m": {"r²SCAN+rVV10": [54.2, 15.0], "rev-vdW-DF2": [46.5, 11.9], "optB86b-vdW": [47.5, 12.4], "LDA": [52.5, 14.0]}, "shear_wall's_energy_eV_per_nm": {"r²SCAN+rVV10": 0.63, "optB86b-vdW": 0.643, "LDA": 0.723}, "shear_wall's_width_nm": {"r²SCAN+rVV10": 3.73, "optB86b-vdW": 3.27, "LDA": 3.12}, "tensile_wall's_energy_eV_per_nm": {"r²SCAN+rVV10": 1.047, "optB86b-vdW": 1.058, "LDA": 1.194}, "tensile_wall's_width_nm": {"r²SCAN+rVV10": 6.2, "optB86b-vdW": 5.38, "LDA": 5.16}}, "r²SCAN+rVV10_along_the_long_diagonal": {"shift_from_the_eclipsed_stacking_A": [0.0, 1.199, 2.398, 2.998, 3.598], "energy_meV_per_cell": [87.72, 55.73, 0.0, 10.73, 18.95], "spacing_A": [4.213, 3.875, 3.429, 3.51, 3.574], "potential's_step_mV": [0.0, -3.8, -27.7, -17.2, 0.0]}, "r²SCAN+rVV10_structure_in_the_first_hollow": {"cell_A": [[3.5976, -2.0771, 0.0], [3.5976, 2.0771, 0.0], [0.0, 0.0, 29.0]], "fractional_positions": {"Se": "0.0000 0.0000 0.2529; 0.3333 0.3333 0.7471", "In": "0.3333 0.3333 0.2942; 0.3333 0.3333 0.3902; 0.6667 0.6667 0.6098; 0.6667 0.6667 0.7058", "Te": "0.0000 0.0000 0.4409; 0.3333 0.3333 0.5591"}}, "run_times": ["r²SCAN+rVV10 relaxation in VASP, 7 runs (4 to 8 atoms): 108 to 884 s each on 8 vCPUs (AMD EPYC, Intel Xeon).", "r²SCAN+rVV10 relaxation in VASP, 4 runs (8 atoms): 282 to 550 s each on 16 vCPUs (AMD EPYC, Intel Xeon).", "r²SCAN+rVV10 single point and bands in VASP (8 atoms): 211 s on 16 vCPUs (AMD EPYC).", "r²SCAN+rVV10 single points in VASP (8 atoms): 707 s on 8 vCPUs (AMD EPYC).", "rev-vdW-DF2 relaxation in VASP, 9 runs (4 to 8 atoms): 61 to 485 s each on 8 vCPUs (AMD EPYC).", "rev-vdW-DF2 single point and bands in VASP (8 atoms): 171 s on 16 vCPUs (AMD EPYC).", "rev-vdW-DF2 single point and bands with spin–orbit coupling in VASP (8 atoms): 392 s on 32 vCPUs (AMD EPYC).", "rev-vdW-DF2 single points in VASP (8 atoms): 456 s on 8 vCPUs (AMD EPYC).", "optB86b-vdW relaxation in VASP, 9 runs (4 to 8 atoms): 92 to 392 s each on 8 vCPUs (AMD EPYC, Intel Xeon).", "optB86b-vdW single point and bands in VASP (8 atoms): 118 s on 16 vCPUs (AMD EPYC).", "optB86b-vdW single points in VASP (8 atoms): 405 s on 8 vCPUs (AMD EPYC).", "LDA relaxation in VASP, 9 runs (4 to 8 atoms): 31 to 416 s each on 8 vCPUs (AMD EPYC, Intel Xeon).", "LDA single point and bands in VASP (8 atoms): 182 s on 16 vCPUs (AMD EPYC).", "LDA single points in VASP (8 atoms): 214 s on 8 vCPUs (AMD EPYC).", "HSE06-D3(BJ) single point in VASP, 3 runs (8 atoms): 482 to 1,132 s each on 32 vCPUs (AMD EPYC, Intel Xeon).", "r²SCAN+rVV10 single points with spin in VASP (8 atoms): 707 s on 8 vCPUs (AMD EPYC).", "r²SCAN+rVV10 single points of the layers, together and alone, in VASP (8 atoms): 663 s on 8 vCPUs (AMD EPYC)."]}